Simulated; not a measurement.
{"formula": "TiFeZn4", "space_group": "F-43m", "property": "Bader charges", "method": {"name": "r²SCAN, with Bader's analysis of the density", "program": "our DFT code", "known_error": "In our tests on over 100 crystals, our DFT code's and VASP's mean charges of an element differed by 0.01 e in the median, and by about 0.3 e at most, in perchlorates, where our DFT code's match a calculation with all the electrons."}, "notes": ["A Bader charge is not an oxidation state: in a salt it's usually smaller, and in an alloy it also counts how the atoms share the space.", "Our own script averages the atoms' charges, and gives any maximum of the density on a bond between two like atoms of a non-metal or metalloid to those atoms.", "Electrons between the atoms, as in an electride, count as an atom's unless the density has a maximum there.", "The remaining notes are on the crystal's structure and ground state.", "r²SCAN puts the magnetic metals Cr, Fe and Co too low in energy beside many of their compounds, so one that has been made can seem unstable, most of all where that element is among its competing phases.", "r²SCAN can give a metal moments that are too large, or that the real one lacks, and can choose the wrong order."], "values": {"mean_charges_e": {"Ti": 1.22, "Fe": 0.0, "Zn": -0.3}, "mean_basin_volumes_Å3": {"Ti": 11.9, "Fe": 15.4, "Zn": 14.1}}, "structure": {"cell": {"a": 6.945}, "sites": [["Ti", "4a", 0, 0, 0], ["Fe", "4c", 0.25, 0.25, 0.25], ["Zn", "16e", 0.6246, 0.6246, 0.6246]], "relaxed_in": "r²SCAN", "starting_structure": "a calculated one from the Alexandria database"}, "ground_state": {"method": "r²SCAN", "program": "our DFT code", "energy_above_hull_meV_per_atom": 77, "magnetic_order": "ferrimagnetic"}, "run_times": {"this_property": ["Our DFT code, r²SCAN single point with Bader charges (6 atoms, 1,024 k-points, spin-polarised): 42 s on 4 vCPUs (Intel Xeon)."]}}